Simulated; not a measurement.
{"formula": "MnPd12Pt3", "space_group": "P4/mmm", "property": "magnetocrystalline anisotropy and orbital moments", "method": {"name": "r²SCAN with spin–orbit coupling, in the projected form, by second variation, summed by tetrahedra", "program": "dft", "known_error": "On 20 ferromagnetic metals in our tests, given their measured structures and orders, it had the measured easy direction for 16 and the anisotropy constant within a factor of two for 10, but another order can reverse its sign. r²SCAN has no unique form for spins that can tilt. On 60 random magnets with small cells, in the DFT code but with smearing, older PAW data and coarser k-meshes, the spin–orbit part in its multicollinear form, which we trust less, differed from the projected form's by a median of 21%, and had the other sign for 6. In the projected form, second variation came within 10% of self-consistent runs for 56 of the 58 of those that had both."}, "notes": ["With so heavy an element, second variation can be a third off a self-consistent result.", "The anisotropy is for 0 K, and includes the dipolar energy. We haven't tested the orbital moments against measurements.", "An element's sites are numbered as they come in the structure.", "The remaining notes are on the crystal's structure and ground state.", "r²SCAN can give a metal moments that are too large, or that the real one lacks, and can choose the wrong order."], "structure": {"cell": {"a": 3.901, "c": 15.742}, "sites": [["Mn", "1a", 0, 0, 0], ["Pd", "1c", 0.5, 0.5, 0], ["Pd", "1d", 0.5, 0.5, 0.5], ["Pd", "2h", 0.5, 0.5, 0.2484], ["Pd", "4i", 0, 0.5, 0.1234], ["Pd", "4i", 0, 0.5, 0.3752], ["Pt", "1b", 0, 0, 0.5], ["Pt", "2g", 0, 0, 0.2515]], "relaxed_in": "r²SCAN", "starting_structure": "a calculated one from the Alexandria database"}, "values": {"anisotropy_constant_MJ_per_m3": -0.54, "anisotropy_energy_meV_per_magnetic_atom": -0.81, "easy_plane_at_right_angles_to": "c", "direction_is_clear_of_the_k_point_error": true, "field_that_turns_it_out_of_the_plane_T": 3.2, "spin_magnetisation_T": 0.42, "orbital_moments_μB": {"spins along c": {"Mn": 0.012, "Pd1": 0.021, "Pd2": 0.003, "Pd3": 0.002, "Pd4": 0.026, "Pd5": 0.023, "Pt1": 0.141, "Pt2": 0.118}, "spins along a": {"Mn": 0.014, "Pd1": 0.028, "Pd2": 0.026, "Pd3": 0.02, "Pd4": 0.02, "Pd5": 0.006, "Pt1": 0.133, "Pt2": 0.139}}}, "ground_state": {"method": "r²SCAN", "program": "dft", "energy_above_hull_meV_per_atom": 21, "magnetic_order": "ferromagnetic"}, "notes_on_the_results": {"notes": ["Spin–orbit coupling is added to the collinear state by second variation. In r²SCAN the spin moments within atomic spheres are Mn 4.19, Pd1 0.35, Pd2 0.32, Pd3 0.26, Pd4 0.30, Pd5 0.33, Pt1 0.36, Pt2 0.28 μB. The magnetic atoms are taken to be those of Mn.", "The spins lie in the plane at right angles to c. Along c they cost 0.81 meV per magnetic atom more, so K = −0.54 MJ/m³, to within about 0.13 from the k-points and how they are summed.", "In meV per magnetic atom, the energy along a less that along c is made of −0.55 from spin–orbit coupling in second variation with smearing, −0.18 from removing the smearing and −0.08 from the dipolar fields between the atoms (without a sample's shape). Half the change in each element's spin–orbit energy is Mn −0.04, Pd +0.18, Pt −0.61. That splits what two elements cause together equally between them, and would add up to the first part if second order were exact.", "Orbital moments are means over a site's atoms, projected on orthogonalised (Löwdin) atomic orbitals, in second variation, and positive where parallel to the atom's spin.", "As a magnet it has no easy axis, and so no magnetic hardness.", "The dipolar part is summed over the spin density of the run without spin–orbit coupling. It leaves out each atom's field on itself, taking an atom to be all the points that lie nearest to it.", "In its projected form, r²SCAN sees the spin density only along the direction that is being tested, so a tilt of the spins away from that direction has no exchange field.", "The finest k-mesh has 5,400 points. The directions' energies are summed on it by tetrahedra, which have no smearing but converge more slowly with the k-mesh. The density, the spin and orbital moments and the elements' shares have a Gaussian smearing of 0.1 eV. The PAW data and the cutoff, of 627 eV, are the defaults of the DFT code."]}, "run_times": {"this_property": ["r²SCAN single point (16 atoms, 200 k-points, spin-polarised): 35 s on 8 vCPUs (Intel Xeon).", "NumPy and SciPy, dipolar sum over the spin density: 6 s on 8 vCPUs (Intel Xeon).", "r²SCAN single point with force-theorem magnetic anisotropy, continued from the converged state, 2 runs (16 atoms, 200 k-points, spin-polarised): 5.2 min (1,600-point k-mesh for the non-self-consistent bands) and 24 min (5,400-point k-mesh for the non-self-consistent bands) on 8 vCPUs (Intel Xeon).", "Together these used 4.1 vCPU-hours."]}}